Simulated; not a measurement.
{"formula": "AgAsTeO6", "space_group": "P-31c", "property": "lattice thermal conductivity", "of": {"temperature_K": 600}, "method": {"name": "the phonons' Boltzmann equation with three-phonon, four-phonon and isotope scattering, and wave-like tunnelling between branches, on forces from r²SCAN", "program": "The DFT code, phono3py 4.13 and FourPhonon 1.3, with our own scripts for the force constants", "known_error": "In our test of r²SCAN near 300 K on 44 crystals that are bonded in three dimensions, it lay typically 13% above single crystals' measured values and 50% above polycrystals', and one in ten was off by a factor of 2."}, "notes": ["The crystal is taken as perfectly ordered, and any mixing of its elements on one kind of site, as in a solid solution, would usually lower the conductivity, and greatly if their masses differ widely.", "The conductivity is a mean over directions, for the perfect lattice as it is at 0 K, whether or not that survives to this temperature.", "The force constants were fitted to the forces in 78 randomly displaced supercells, with Born charges found by perturbation theory with r²SCAN.", "The strongest bonds set the cubic forces' share, which says little of a loosely held atom.", "The carriers' medians are weighted by the heat that each mode carries, and that of the free path needn't be the product of the other two. These medians follow whichever modes still carry the heat, so more scattering can raise them.", "The carriers' speed along a direction is only its part that way, and the figures that name no direction are of the mean.", "Branches are counted from the lowest at each wavevector.", "The phonons' mesh has 405 wavevectors, and a listed mode's share of the heat is that of all its equivalent wavevectors together. The modes nearest Γ also stand for the longer waves that the mesh misses, so their shares, and those of the lowest frequencies, depend on the mesh. The four-phonon rates are sampled at random, so the lifetime and share of a mode that is scattered mostly that way can be far off.", "Tunnelling between branches is in the conductivity, and is left out of the shares of the heat and of the medians.", "Wavevectors q are in the reciprocal axes of the conventional cell.", "The values leave out spin–orbit coupling.", "The remaining notes are on the crystal's structure and ground state.", "r²SCAN puts Cu's and Ag's filled d levels too high, so such a compound's gap is typically 0.8 to 1.5 eV too narrow, and can close."], "caution": "Some of these results are doubtful; see the notes after them.", "structure": {"cell": {"a": 5.023, "c": 10.606}, "sites": [["Ag", "2b", 0, 0, 0], ["As", "2c", "1/3", "2/3", 0.25], ["Te", "2d", "2/3", "1/3", 0.25], ["O", "12i", 0.0135, 0.3848, 0.1504]], "relaxed_in": "r²SCAN", "starting_structure": "a calculated one from the Alexandria database"}, "values": {"conductivity_W_per_m_K": 2.2, "conductivity_by_axis_W_per_m_K": {"a": 3.0, "b": 3.0, "c": 0.62}, "isotopically_pure_conductivity_W_per_m_K": 2.2, "conductivity_in_100_nm_grains_W_per_m_K": 2.1, "conductivity_by_axis_within_one_100_nm_grain_W_per_m_K": {"a": 2.9, "b": 2.9, "c": 0.57}, "frequency_below_which_heat_is_carried_in_100_nm_grains_cm-1": {"50%": 160, "90%": 375}, "percent_of_heat_by_the_lowest_three_branches_in_100_nm_grains": 13, "lattice_thermal_diffusivity_mm2_per_s": 0.76, "isochoric_heat_capacity_MJ_per_m3_K": 2.94, "heat_carriers": {"median_free_path_nm": 3.5, "median_speed_km_per_s": 2.4, "median_lifetime_ps": 1.2, "percent_of_heat_capacity_that_carries_half_the_heat": 4.4}, "heat_carriers_along_the_best_direction": {"median_speed_km_per_s": 2.1, "median_lifetime_ps": 1.1, "percent_of_heat_capacity_that_carries_half_the_heat": 3.0}, "heat_carriers_along_the_worst_direction": {"median_speed_km_per_s": 1.5, "median_lifetime_ps": 2.9, "percent_of_heat_capacity_that_carries_half_the_heat": 0.37}, "frequency_below_which_heat_is_carried_cm-1": {"50%": 157, "90%": 372}, "percent_of_heat_by_frequency_cm-1": {"0 to 100": 38, "100 to 200": 27, "200 to 300": 12, "300 to 400": 16, "400 to 500": 1, "500 to 600": 3, "over 600": 3}, "percent_of_heat_by_branch": {"1": 5, "2": 6, "3": 3, "4": 10, "5": 5, "6": 5, "7 to 54": 65}, "modes_that_carry_the_most_heat": [{"branch": 4, "at": "q = (1/9, 0, 0)", "equivalent_wavevectors": 6, "frequency_cm-1": 53, "speed_km_per_s": 5.0, "lifetime_ps": 6.0, "percent_of_heat": 4.1}, {"branch": 4, "at": "q = (1/9, 0, 1/5)", "equivalent_wavevectors": 12, "frequency_cm-1": 54, "speed_km_per_s": 4.6, "lifetime_ps": 4.1, "percent_of_heat": 4.0}, {"branch": 3, "at": "q = (0, 0, 1/5)", "equivalent_wavevectors": 2, "frequency_cm-1": 21, "speed_km_per_s": 3.4, "lifetime_ps": 18, "percent_of_heat": 1.4}, {"branch": 2, "at": "q = (1/9, 0, 1/5)", "equivalent_wavevectors": 12, "frequency_cm-1": 29, "speed_km_per_s": 2.9, "lifetime_ps": 3.7, "percent_of_heat": 1.4}, {"branch": 5, "at": "q = (1/9, 0, 2/5)", "equivalent_wavevectors": 12, "frequency_cm-1": 59, "speed_km_per_s": 3.8, "lifetime_ps": 2.3, "percent_of_heat": 1.2}, {"branch": 11, "at": "q = (2/9, 0, 1/5)", "equivalent_wavevectors": 12, "frequency_cm-1": 126, "speed_km_per_s": 5.7, "lifetime_ps": 1.0, "percent_of_heat": 1.2}, {"branch": 2, "at": "q = (1/9, 0, 0)", "equivalent_wavevectors": 6, "frequency_cm-1": 28, "speed_km_per_s": 3.0, "lifetime_ps": 4.6, "percent_of_heat": 1.1}, {"branch": 1, "at": "q = (1/9, 0, 1/5)", "equivalent_wavevectors": 12, "frequency_cm-1": 23, "speed_km_per_s": 2.3, "lifetime_ps": 4.1, "percent_of_heat": 1.0}], "heat_capacity_weighted_anharmonic_linewidth_percent_of_frequency": 3.5, "cubic_forces_at_classical_thermal_displacements_percent_of_harmonic": 17, "four_phonon_percent_of_heat_carrying_phonons_scattering": 19, "tunnelling_percent_of_conductivity": 16}, "ground_state": {"method": "r²SCAN", "program": "dft", "energy_above_hull_meV_per_atom": 0, "magnetic_order": "none"}, "notes_on_the_results": {"notes": ["The conductivity would be 29% higher without four-phonon scattering, and 1% lower in the relaxation-time approximation.", "Our own correction for the longest sound waves, which phono3py's mesh samples poorly, gives 5% of the conductivity.", "The grains' walls are taken to scatter every phonon. The conductivity in grains includes 0.36 W/(m K) of tunnelling, which was calculated again with the walls' scattering added to the modes' widths. The values by axis within one grain include tunnelling.", "Tunnelling isn't calculated again for the mean values without four-phonon scattering and with one isotope of each element, but is held at 0.36 W/(m K).", "By the fitted force constants, the lowest optical mode at Γ is 35 cm⁻¹, moving the atoms mostly perpendicular to c, with 43% of its kinetic energy on Te, 32% on O and 25% on As; and the lowest mode of the waves that double the cell, at A, is 23 cm⁻¹, moving the atoms mostly perpendicular to c, with 34% of its kinetic energy on Te, 25% on O, 21% on Ag and 20% on As. Under 40 cm⁻¹ the fit can be off by tens of cm⁻¹, and can hide a weak instability. A mode can be low because its atoms are heavy, so these shares needn't show which atom is held most loosely.", "A separate calculation of its harmonic spectrum, by frozen waves, found no imaginary mode at its own wavevectors."]}, "run_times": {"this_property": ["Drawing of randomly displaced supercells: 2 s on 4 vCPUs (AMD EPYC).", "r²SCAN single point, 82 runs: from 7 s (54 atoms, 2×2×2 k-mesh) to 32 s (90 atoms, 12 k-points) on 16 vCPUs (AMD EPYC), summing to 24 min.", "r²SCAN DFPT permittivity and Born charges with their ground state (18 atoms, 108 k-points, further k-points of its own for the field's response): 54 s on 16 vCPUs (AMD EPYC).", "phono3py and FourPhonon, phonon Boltzmann transport with three-phonon scattering and randomly sampled four-phonon processes, after a fit of force constants to given forces (18 atoms, 405 three-phonon q-points): 4.2 min on 16 vCPUs (AMD EPYC).", "Together these used 7.7 vCPU-hours."]}}